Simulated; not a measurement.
{"formula": "SrO2", "space_group": "C2/c", "property": "lattice thermal conductivity", "of": {"temperature_K": 300}, "method": {"name": "the phonons' Boltzmann equation with three-phonon, four-phonon and isotope scattering, and wave-like tunnelling between branches, on forces from r²SCAN", "program": "The DFT code, phono3py 4.13 and FourPhonon 1.3, with our own scripts for the force constants", "known_error": "In our test of r²SCAN near 300 K on 44 crystals that are bonded in three dimensions, it lay typically 13% above single crystals' measured values and 50% above polycrystals', and one in ten was off by a factor of 2."}, "notes": ["The conductivity is a mean over directions, for the perfect lattice as it is at 0 K, whether or not that survives to this temperature.", "The force constants were fitted to the forces in 244 randomly displaced supercells, with Born charges found by perturbation theory with r²SCAN.", "The strongest bonds set the cubic forces' share, which says little of a loosely held atom.", "The carriers' medians are weighted by the heat that each mode carries, and that of the free path needn't be the product of the other two. These medians follow whichever modes still carry the heat, so more scattering can raise them.", "Branches are counted from the lowest at each wavevector.", "The phonons' mesh has 1,890 wavevectors, and a listed mode's share of the heat is that of all its equivalent wavevectors together. The modes nearest Γ also stand for the longer waves that the mesh misses, so their shares, and those of the lowest frequencies, depend on the mesh. The four-phonon rates are sampled at random, so the lifetime and share of a mode that is scattered mostly that way can be far off.", "Tunnelling between branches is in the conductivity, and is left out of the shares of the heat and of the medians.", "The grains' walls are taken to scatter every phonon. The values by axis within one grain have the bulk crystal's tunnelling.", "Wavevectors q are in the reciprocal axes of the conventional cell.", "The remaining notes are on the crystal's structure and ground state.", "The gap in r²SCAN is typically 20 to 30% too narrow, by our tests."], "structure": {"cell": {"a": 7.241, "b": 3.811, "c": 7.443, "beta": 118.89}, "sites": [["Sr", "4e", 0, 0.1621, 0.25], ["O", "8f", 0.2347, 0.1639, 0.082]], "relaxed_in": "r²SCAN", "starting_structure": "a calculated one from the Open Quantum Materials Database"}, "values": {"conductivity_W_per_m_K": 3.7, "conductivity_by_axis_W_per_m_K": {"a": 3.8, "b": 3.6, "c": 3.5}, "principal_conductivities_W_per_m_K": [3.5, 3.6, 4.0], "isotopically_pure_conductivity_W_per_m_K": 3.7, "conductivity_in_100_nm_grains_W_per_m_K": 3.0, "conductivity_by_axis_within_one_100_nm_grain_W_per_m_K": {"a": 3.0, "b": 3.0, "c": 2.7}, "frequency_below_which_heat_is_carried_in_100_nm_grains_cm-1": {"50%": 87, "90%": 178}, "percent_of_heat_by_the_lowest_three_branches_in_100_nm_grains": 66, "lattice_thermal_diffusivity_mm2_per_s": 1.6, "isochoric_heat_capacity_MJ_per_m3_K": 2.31, "heat_carriers": {"median_free_path_nm": 10, "median_speed_km_per_s": 2.6, "median_lifetime_ps": 3.8, "percent_of_heat_capacity_that_carries_half_the_heat": 2.3}, "frequency_below_which_heat_is_carried_cm-1": {"50%": 73, "90%": 167}, "percent_of_heat_by_frequency_cm-1": {"0 to 25": 7, "25 to 50": 26, "50 to 75": 17, "75 to 100": 14, "100 to 125": 11, "125 to 150": 10, "150 to 175": 6, "175 to 200": 2, "200 to 225": 1, "225 to 250": 1, "over 250": 5}, "percent_of_heat_by_branch": {"1": 15, "2": 33, "3": 24, "4": 8, "5": 9, "6": 4, "7 to 18": 7}, "modes_that_carry_the_most_heat": [{"branch": 3, "at": "q = (1/9, 0, 0)", "equivalent_wavevectors": 2, "frequency_cm-1": 33, "speed_km_per_s": 5.5, "lifetime_ps": 30, "percent_of_heat": 2.2}, {"branch": 3, "at": "q = (0, 0, 1/7)", "equivalent_wavevectors": 2, "frequency_cm-1": 37, "speed_km_per_s": 5.1, "lifetime_ps": 30, "percent_of_heat": 2.1}, {"branch": 2, "at": "q = (1/9, 1/15, 0)", "equivalent_wavevectors": 4, "frequency_cm-1": 25, "speed_km_per_s": 3.0, "lifetime_ps": 50, "percent_of_heat": 2.0}, {"branch": 2, "at": "q = (0, 1/15, 0)", "equivalent_wavevectors": 2, "frequency_cm-1": 16, "speed_km_per_s": 2.7, "lifetime_ps": 88, "percent_of_heat": 1.6}, {"branch": 3, "at": "q = (0, 1/15, 0)", "equivalent_wavevectors": 2, "frequency_cm-1": 27, "speed_km_per_s": 4.6, "lifetime_ps": 25, "percent_of_heat": 1.3}, {"branch": 3, "at": "q = (1/9, 1/15, −1/7)", "equivalent_wavevectors": 4, "frequency_cm-1": 49, "speed_km_per_s": 5.4, "lifetime_ps": 8.4, "percent_of_heat": 1.1}, {"branch": 2, "at": "q = (0, 1/15, 1/7)", "equivalent_wavevectors": 4, "frequency_cm-1": 28, "speed_km_per_s": 3.0, "lifetime_ps": 28, "percent_of_heat": 1.1}, {"branch": 3, "at": "q = (1/9, 0, −1/7)", "equivalent_wavevectors": 2, "frequency_cm-1": 40, "speed_km_per_s": 5.8, "lifetime_ps": 12, "percent_of_heat": 1.1}], "heat_capacity_weighted_anharmonic_linewidth_percent_of_frequency": 3.6, "that_linewidth_without_four_phonon_scattering_percent": 2.0, "cubic_forces_at_classical_thermal_displacements_percent_of_harmonic": 24, "four_phonon_percent_of_heat_carrying_phonons_scattering": 35, "tunnelling_percent_of_conductivity": 6}, "ground_state": {"method": "r²SCAN", "program": "dft", "energy_above_hull_meV_per_atom": 6, "magnetic_order": "none"}, "notes_on_the_results": {"notes": ["The direction of the lowest principal value lies 11° from c.", "The conductivity would be 63% higher without four-phonon scattering, and 1% lower in the relaxation-time approximation.", "Our own correction for the longest sound waves, which phono3py's mesh samples poorly, gives 8% of the conductivity.", "Tunnelling isn't calculated again for the mean values without four-phonon scattering, with one isotope of each element and in grains, but is held at 0.23 W/(m K).", "By the fitted force constants, the lowest optical mode at Γ is 107 cm⁻¹, moving the atoms mostly along b, with 93% of its kinetic energy on Sr; and the lowest mode of the waves that double the cell, at q = (0, 0, 1/2), is 54 cm⁻¹, with 76% of its kinetic energy on Sr and 24% on O.", "A separate calculation of its harmonic spectrum, by frozen waves, found no imaginary mode at its own wavevectors.", "The remaining notes are on the crystal's structure and ground state.", "The crystal lies 6 meV per atom above another structure of this formula, one from OQMD in space group C2/c too but with its atoms arranged differently."]}, "run_times": {"this_property": ["Drawing of randomly displaced supercells: 1 s on 4 vCPUs (Intel Xeon).", "r²SCAN single point, 248 runs: from 4 s (18 atoms, 2×2×2 k-mesh) to 21 s (30 atoms, 12 k-points) on 4 vCPUs (AMD EPYC), summing to 38 min.", "r²SCAN DFPT permittivity and Born charges with their ground state (6 atoms, 108 k-points, further k-points of its own for the field's response): 8 s on 16 vCPUs (AMD EPYC).", "phono3py and FourPhonon, phonon Boltzmann transport with three-phonon scattering and randomly sampled four-phonon processes, after a fit of force constants to given forces (6 atoms, 1,890 three-phonon q-points): 4.1 min on 16 vCPUs (AMD EPYC).", "Together these used 3.7 vCPU-hours."]}}